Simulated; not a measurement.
{"material": "amorphous Zn₅₈Sn₂₆In₁₆ oxide", "nominal_atomic_percent": {"In": 6.84, "O": 57.26, "Sn": 11.11, "Zn": 24.79}, "how_its_cells_were_made": "The learned potential PET-MAD-S 1.6 cooled 6 melts of about 100 atoms (starting temperature 3100 to 3800 K) at 67 to 84 K/ps, with its pressure corrected to DFT's, to 45% of their starting temperature, and then to 300 K in a few ps. VASP, in r²SCAN+rVV10 without spin, then relaxed each glass's atoms and volume at 0 K. Springs kept the hot anions from pairing. So fast a quench leaves more disorder than a real glass has, and the composition may really crystallise or unmix.", "cell": "Number 3 of 6. One cell's values scatter about the glass's.", "atoms_in_the_cell": {"In": 6, "O": 56, "Sn": 11, "Zn": 25}, "structure": {"method": "A learned potential's quench, last relaxed in r²SCAN+rVV10 by our DFT code.", "cubic_cell_side_angstrom": 10.684, "positions_angstrom": {"In": [[1.68, 4.1, 5.51], [9.26, 2.67, 6.97], [9.3, 5.39, 3.96], [6.96, 2.89, 9.45], [2.32, 10.02, 1.08], [10.6, 10.22, 6.98]], "O": [[7.98, 3.1, 0.6], [8.12, 6.69, 5.26], [9.29, 0.86, 5.95], [5.14, 2.5, 3.57], [10.05, 10.17, 3.46], [5.2, 3.21, 0.44], [5.67, 5.36, 5.42], [2.46, 0.29, 3.14], [0.4, 5.66, 4.94], [4.43, 7.95, 6.88], [3.24, 2.64, 5.97], [7.6, 5.74, 0.26], [9.34, 0.31, 0.34], [0.24, 6.37, 8.04], [8.43, 3.96, 5.43], [8.67, 1.61, 8.78], [6.59, 2.12, 5.99], [1.57, 0.04, 5.69], [5.84, 4.48, 8.0], [5.3, 2.0, 8.54], [2.83, 5.58, 6.74], [8.31, 7.42, 2.81], [9.56, 9.26, 8.56], [0.59, 3.31, 7.12], [2.44, 8.12, 5.11], [8.5, 4.29, 8.09], [4.91, 5.42, 1.93], [8.22, 1.76, 3.26], [7.18, 9.52, 4.89], [7.2, 6.91, 8.04], [0.63, 0.93, 8.44], [10.07, 7.22, 0.05], [5.92, 10.61, 2.34], [3.28, 0.3, 7.9], [2.96, 3.7, 9.47], [10.61, 3.63, 10.2], [0.66, 2.79, 3.94], [4.97, 7.57, 3.85], [10.34, 5.3, 2.14], [1.85, 8.58, 10.27], [2.8, 3.45, 2.0], [3.98, 0.57, 0.44], [1.25, 1.16, 0.71], [7.33, 4.66, 3.17], [4.98, 9.12, 9.34], [6.96, 10.16, 7.81], [4.09, 8.6, 1.17], [1.39, 8.69, 7.54], [6.69, 0.74, 10.51], [10.41, 8.56, 5.44], [2.36, 6.05, 1.25], [4.39, 6.09, 9.81], [1.49, 8.49, 2.39], [7.33, 8.86, 0.02], [4.44, 10.39, 5.35], [2.97, 5.32, 4.09]], "Sn": [[8.8, 8.67, 4.27], [0.31, 7.98, 9.16], [10.51, 1.66, 10.09], [8.13, 10.34, 9.5], [3.62, 4.63, 0.48], [1.22, 9.51, 4.06], [3.08, 9.48, 6.6], [3.95, 6.61, 5.4], [7.33, 5.4, 6.76], [7.02, 2.97, 4.25], [5.57, 9.81, 0.52]], "Zn": [[4.25, 4.16, 3.32], [9.29, 4.62, 0.59], [2.04, 1.77, 7.39], [6.6, 4.46, 1.35], [3.61, 7.85, 9.97], [6.09, 8.39, 7.76], [1.56, 1.98, 2.42], [4.98, 1.67, 1.78], [7.3, 0.32, 6.08], [0.83, 7.02, 6.26], [3.85, 4.98, 8.22], [9.95, 1.39, 4.08], [10.65, 4.61, 8.55], [3.79, 7.07, 2.29], [3.82, 2.0, 9.85], [5.45, 9.55, 3.92], [8.32, 7.47, 0.86], [6.36, 6.08, 9.55], [5.0, 2.9, 6.84], [3.53, 1.22, 4.62], [1.46, 4.81, 2.69], [0.68, 7.05, 1.42], [6.59, 6.45, 3.82], [5.15, 0.14, 8.32], [7.95, 1.27, 1.43]]}}, "density": {"method": "The volume that VASP's r²SCAN+rVV10 gave after the learned potential's quench.", "known_error": "It was 4% from the measured density (root mean square) in 45 oxide glasses and dense films.", "g_per_cm3": 6.16}, "thermal_conductivity": {"method": "Calculated by the harmonic theory of Allen and Feldman, in r²SCAN+rVV10 without spin, by our plane-wave PAW DFT code. That relaxed the cell's atoms again at its volume, to 0.003 eV/Å, and found its force constants by perturbation theory, at 500 eV and Γ. They were interpolated to 4×4×4 wavevectors, with the long-ranged forces of the Born charges. A mode's diffusivity sums its couplings to the others by the heat flux, and we gave that sum's delta function a Gaussian's standard deviation of 0.99 meV, which is four spacings of the lower half of the modes. The modes have Bose–Einstein statistics, and the structure is frozen at every temperature. Anharmonicity, the long free paths of sound waves, any electrons' heat and a film's interfaces are left out.", "known_error": "It usually reads low, and it failed its check on films. For about 55 bulk oxide glasses at room temperature, it gave a median 0.8 of the measured value, and 0.65 to 1.1 for eight in ten. About a quarter of those were measured as diffusivities, which we multiplied by our own heat capacities. For 19 oxide and nitride films the median was 0.8 too, but that range was 0.5 to 1.6, and it predicted the changes between one laboratory's films no better than assuming none. In–Zn and In–Ga–Zn oxides read 0.45 to 0.75, and no oxide of Hf or Zr could be checked. Other temperatures are nearly unchecked, and the cold values can be much lower still, as Si₃N₄'s was at 100 K.", "cautions": ["Some of these results are doubtful; see the notes after them."], "at_300_k_w_per_m_k": 0.777, "along_x_y_and_z_at_300_k_w_per_m_k": [0.766, 0.764, 0.801], "by_temperature_w_per_m_k": {"100 K": 0.448, "150 K": 0.582, "200 K": 0.673, "250 K": 0.735, "300 K": 0.777, "400 K": 0.828, "500 K": 0.855, "600 K": 0.871}, "notes_on_the_results": {"cautions": ["In this cell, the Bragg reflections are near or over our limit for a glass, so there may be some crystalline order."]}}, "dielectric_response": {"method": "Perturbation theory in r²SCAN+rVV10 by our DFT code, on a shifted 2×2×2 mesh, with the ions' part from the harmonic modes at Γ. One soft mode can dominate that part in a cell.", "known_error": "These weren't themselves checked against measurements. In 356 oxide cells both constants were a median 2% above those of a method in VASP, whose static constant erred by about 25% against measured oxides. That one was 1.6 to 1.8 times too high for five of nine films with much La or Zr, and only 0.4 to 0.6 of the four highest measured constants, those of Nb₂O₅, SrTa₂O₆, LaLuO₃ and a bismuth borate.", "electronic_dielectric_constant": 4.3, "static_dielectric_constant": 16.6, "mean_born_charges_e": {"In": 3.26, "O": -2.08, "Sn": 3.88, "Zn": 2.17}}, "run_times": ["r²SCAN+rVV10 relaxation, perturbation theory with a field and Allen–Feldman sums in our DFT code (98 atoms): 669 s on 16 vCPUs (AMD EPYC)."]}